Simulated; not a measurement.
{"formula": "Sr8PtSi2O14", "space_group": "C2", "property": "point defect", "of": {"defect": "interstitial H"}, "method": {"name": "r²SCAN supercell at one k-point, searched from several starting structures in PBEsol, corrected for its size, and set against HSE06's band edges", "program": "VASP 6.6.1, with our DFT code for the band edges and the permittivity, and pydefect 0.10.1 for the correction", "known_error": "This sort of defect wasn't checked systematically, but donors' levels deeper than 0.1 eV were 0.4 eV from measured ones on average, and anion vacancies' 0.6 eV; formation energies were 0.5 eV off for Schottky and Frenkel pairs, nearly all in halides, and a like calculation of neutral oxygen vacancies was 0.8 eV off."}, "notes": ["Charges from +1 to −1 were calculated, in a supercell of 100 atoms whose images lie 10.1 Å apart. There, at one mean-value k-point, away from Γ, VASP relaxed twelve defect structures with PBEsol, and then, with r²SCAN, the best at each charge that the defect held. A relaxation stops, often at its first step in the second functional, once it is predicted to gain under 4 meV more in the first or 8 meV in the second, and that gain is counted. One that runs out of steps may have up to 50 meV left. The size correction (after Kumagai and Oba) uses a static permittivity of 12.1 to 19.3 by axis.", "The band edges are HSE06's, by our DFT code, 4.0 eV apart. Aligned by the mean electrostatic potential, HSE06's valence-band top lies 0.89 eV below r²SCAN's, and its conduction-band bottom 0.47 eV above r²SCAN's, whose gap is 2.67 eV with the supercell's settings. These values leave out spin–orbit coupling, which narrows the ground state's gap by 0.10 eV. Unless it is said below, a deep level stays put while those edges move, so its depth changes by that edge's shift.", "Only its likeliest places were calculated, so a lower one may have been missed. Only the nearest neighbours are listed, so longer bonds may be left out.", "The remaining notes are on the crystal's structure and ground state.", "In our tests on compounds of Rh, Ir, Pd, Pt or Au with oxygen or a halogen, the gap in r²SCAN was typically 30 to 50% narrower than HSE06's, which may itself be too wide."], "caution": "Some of these results are doubtful; see the notes after them.", "structure": {"cell": {"a": 18.93, "b": 5.729, "c": 7.183, "beta": 110.54}, "sites": [["Sr", "4c", 0.0225, 0, 0.8007], ["Sr", "4c", 0.0924, 0.4808, 0.4596], ["Sr", "4c", 0.167, 0.5014, 0.9956], ["Sr", "4c", 0.1852, 0.9958, 0.292], ["Pt", "2a", 0, 0.5003, 0], ["Si", "4c", 0.1712, 0.9787, 0.7063], ["O", "4c", 0.0383, 0.5033, 0.7598], ["O", "4c", 0.0802, 0.261, 0.1414], ["O", "4c", 0.0799, 0.7381, 0.1406], ["O", "4c", 0.0874, 0.0205, 0.541], ["O", "4c", 0.1737, 0.0283, 0.9315], ["O", "4c", 0.1974, 0.7086, 0.6965], ["O", "4c", 0.2302, 0.1551, 0.6565]], "relaxed_in": "r²SCAN", "starting_structure": "a calculated one from the Materials Project"}, "values": {"stable_charges": null, "transition_levels": null, "formation_energy_with_fermi_level_at_valence_band_top_eV": null, "formation_energy_with_fermi_level_in_mid_gap_eV": null}, "ground_state": {"method": "r²SCAN", "program": "our DFT code", "energy_above_hull_meV_per_atom": 3, "magnetic_order": "none"}, "notes_on_the_results": {"notes": ["The defect's levels aren't settled, since at a charge of −1 a run didn't finish or didn't settle.", "The study goes on without counting those runs of the defect, so none of the numbers below is settled. As the Fermi level rises through the gap, the defect's charge goes from +1 to −1. (+1/−1) lies 1.81 eV above the valence-band top and 2.22 eV below the conduction-band bottom. It takes more than one electron at once, but there the charge 0 lies 0.03 eV higher, so near that a negative U isn't shown. A missing state could only deepen the donor level.", "At a charge of +1, it has 1 O at 0.99 Å. At a charge of −1, it has 1 O at 1.03 Å, and one O atom has moved 0.9 Å away from it.", "Formation energy, not settled: 1.27 eV with the Fermi level in mid-gap (−0.35 eV at the valence-band top and −0.75 eV at the conduction-band bottom), under the conditions of growth that favour the defect most, with a chemical potential, counted from the element at 0 K, of −1.07 eV for H, in equilibrium with elemental Pt, solid Sr₄PtO₆ from the Materials Project, solid SrO from the Materials Project and solid Sr(OH)₂ from the Materials Project. Steam and other gaseous compounds are counted only as solids at 0 K, so in a crystal that hydrogen reduces easily the true energy is higher. Where the energy is below zero, the defect would form until it had moved the Fermi level. These energies put the crystal 3 meV per atom above its competing phases of other formulas, which is within the functional's error, so it is taken as level with them, which narrows the chemical potentials' range or fixes them. From H₂ gas at 1000 K and 1 bar, whatever else that would form, H⁺ costs −0.70 eV with the Fermi level at the valence-band top.", "At a charge of +1 the defect can capture an electron from the conduction-band bottom, which frees 2.19 eV. Its luminescence isn't settled, since its levels aren't, so these numbers are only for information. The atoms then move, by 6.8 amu^½ Å in mass-weighted distance, and give 1.83 eV to phonons, so the emission peaks at 0.36 eV. Of that relaxation, 0.29 eV is the correction for the cell's size, mostly for the ions' polarisation beyond it. The motion and its forces are only those within the cell. By the forces that set off that motion, the phonons' mean energy is 36 meV, and so the Huang–Rhys factor is 50. That makes the band 0.61 eV wide at half its height in the cold, and 0.78 eV at 300 K. The two states' parabolas cross 0.02 eV up, which is the classical barrier to capture without light. Any error in HSE06's gap passes into these energies. This capture is at the level (+1/0), 1.85 eV above the valence-band top and 2.19 eV below the conduction-band bottom. That isn't among the levels above, since the state at a charge of 0 misses being stable by 0.03 eV where it comes nearest. In that state, with one unpaired electron and 88% of the atoms' spin on one Pt and one O, it has 1 O at 1.00 Å, and one O atom has moved 0.9 Å towards it.", "At a charge of −1 at least one starting structure didn't settle, or rearranged the whole cell, and is left out."]}, "run_times": {"this_property": ["Our DFT code, r²SCAN single point (25 atoms, 24 k-points): 17 s on 4 vCPUs (AMD EPYC).", "Our DFT code, HSE06 single point with band energies (25 atoms, 36 k-points, bands at 3 k-points): 3.5 min on 16 vCPUs (AMD EPYC).", "Our DFT code, r²SCAN single point with band energies (25 atoms, 48 k-points, bands at 4 k-points): 38 s on 4 vCPUs (AMD EPYC).", "Our DFT code, r²SCAN DFPT Γ-point phonons, permittivity and Born charges with their ground state (25 atoms, 48 k-points, further k-points of its own for the field's response): 2.1 min on 16 vCPUs (AMD EPYC).", "pydefect, finite-size charge corrections, 12 runs: 2 to 3 s each on 4 vCPUs, summing to 27 s.", "Its runs, timed or not, include those on the perfect crystal, and any on an element, but not those behind its hull of competing phases."]}}